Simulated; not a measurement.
{"formula": "AgCuS6", "space_group": "C2/m", "property": "band gap", "method": {"name": "HSE06, without phonons or spin–orbit coupling", "program": "dft", "known_error": "In our tests HSE06 closed several narrow gaps, of up to 0.3 eV, and an optical one of 0.75 eV. A zero can also be false where the real crystal has a lower symmetry."}, "notes": ["The calculation keeps the crystal's symmetry, so it could miss a gap that needs orbitals or charges to order, or atoms to pair."], "values": {"band_gap_eV": 0.0}, "structure": {"cell": {"a": 14.145, "b": 3.583, "c": 6.653, "beta": 96.93}, "sites": [["Ag", "2a", 0, 0, 0], ["Cu", "2c", 0, 0, 0.5], ["S", "4i", 0.3047, 0, 0.7387], ["S", "4i", 0.3738, 0, 0.0216], ["S", "4i", 0.404, 0, 0.5377]], "relaxed_in": "r²SCAN+rVV10", "starting_structure": "a calculated one from the Alexandria database"}, "ground_state": {"method": "r²SCAN+rVV10", "program": "dft", "energy_above_hull_meV_per_atom": 98, "band_gap_eV": 0.0, "magnetic_order": "none"}, "notes_on_the_results": {"notes": ["The remaining notes are on the crystal's structure and ground state.", "The crystal's relaxation began in space group P-1 with 8 atoms in the primitive cell, and ended within 0.03 Å of the higher symmetry of space group C2/m."]}, "run_times": {"this_property": ["HSE06 single point with band energies (8 atoms, 96 k-points, bands at 8 k-points): 2.7 min on 16 vCPUs (AMD EPYC).", "HSE06 single point (8 atoms, 96 k-points): 98 s on 16 vCPUs (AMD EPYC).", "Together these used 69 vCPU-minutes."]}}